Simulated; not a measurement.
{"formula": "AgCuCdGeSe4", "space_group": "I-4", "property": "point defect", "of": {"defect": "Ag vacancy"}, "method": {"name": "DD-RSH-CAM supercell at one k-point, with the atoms held where r²SCAN+rVV10 left them after a search in PBEsol, and corrected for its size", "program": "VASP 6.6.1, with our DFT code for the band gap and the permittivities, and pydefect 0.10.1 for the correction", "known_error": "This sort of defect wasn't checked systematically, but donors' levels deeper than 0.1 eV were 0.4 eV from measured ones on average, and anion vacancies' 0.2 eV."}, "notes": ["Those differ slightly, which adds to the error of any difference between the runs, and can by itself fail a check.", "A shallow level's depth isn't the hybrid's own, since the model takes its mass and permittivity from the study in r²SCAN.", "The remaining notes are on the crystal's structure and ground state.", "r²SCAN+rVV10 puts Cu's and Ag's filled d levels too high, so such a compound's gap is typically 0.6 to 1.1 eV too narrow, and can close."], "caution": "Some of these results are doubtful; see the notes after them.", "structure": {"cell": {"a": 5.863, "c": 11.303}, "sites": [["Ag", "2a", 0, 0, 0], ["Cu", "2b", 0, 0, 0.5], ["Cd", "2c", 0, 0.5, 0.25], ["Ge", "2d", 0, 0.5, 0.75], ["Se", "8g", 0.2134, 0.2544, 0.6222]], "relaxed_in": "r²SCAN+rVV10", "starting_structure": "a calculated one from the Open Quantum Materials Database"}, "values": {"host_band_gap_eV": 1.12, "stable_charges": [0, -1], "transition_levels": [{"charges": "0/-1", "above_valence_band_eV": 0.05, "below_conduction_band_eV": 1.07, "kind": "shallow acceptor"}]}, "ground_state": {"method": "r²SCAN+rVV10", "program": "our DFT code", "energy_above_hull_meV_per_atom": 13, "magnetic_order": "none"}, "notes_on_the_results": {"notes": ["Charges from +1 to −1 were calculated, in a supercell of 48 atoms whose images lie 10.9 Å apart. There, at one mean-value k-point, away from Γ, VASP relaxed six defect structures with PBEsol, and then, with r²SCAN+rVV10, the best at each charge that the defect held. A relaxation stops, often at its first step in the second functional, once it is predicted to gain under 4 meV more in the first or 8 meV in the second, and that gain is counted. One that runs out of steps may have up to 50 meV left. The size correction (after Kumagai and Oba) uses a static permittivity of 11.8 to 12.9 by axis, from our DFT code's perturbation theory with r²SCAN. That functional gives this crystal a direct gap of only 0.16 eV, so the permittivity is a rough one, from a coarse k-mesh that avoids the points of high symmetry.", "VASP then ran DD-RSH-CAM on two of the defect's structures and on the perfect cell, with the atoms held. Those are the states that were stable in r²SCAN or might become so, and the hybrid hasn't tested any other charge. The valence-band top is the perfect cell's highest level, moved by r²SCAN's step from its k-point to the true top, and the gap of 1.1 eV is DD-RSH-CAM's by our DFT code. DD-RSH-CAM's share of exact exchange falls from 100% at short range to 9% at long range, which is the inverse of the crystal's electronic permittivity, and is half way between at 0.4 Å. In our tests DD-RSH-CAM gives Cu₂O its measured gap, but makes those of CuCl, CuBr and CuI 0.5 to 0.8 eV too wide.", "As the Fermi level rises through the gap, the defect's charge goes from 0 to −1. (0/−1) is shallow: no deeper state of its hole was found, and a hydrogen-like model with a calculated band mass of 0.59 free-electron masses binds it by roughly 0.051 eV. No positive state was found to be stable in the gap.", "Counting from the valence-band top, the study from r²SCAN+rVV10's energies, in HSE06's gap of 0.8 eV, has (0/−1) shallow, about 0.051 eV from the valence-band top by a hydrogen-like model.", "At a charge of −1, its 4 nearest Se (at first 2.61 Å away) move about 0.25 Å inwards.", "In DD-RSH-CAM some of the charge is in a band at a charge of 0, so that state is left out.", "These further numbers aren't settled. A state at a charge of 0 isn't counted, since some of the charge is in a band. If it is counted, then by DD-RSH-CAM's own states, at 0 and −1, (0/−1) lies 0.14 eV above the valence-band top. The energy of so spread a hole depends on the cell. At its one k-point, the perfect crystal's highest filled level lies 0.11 eV below the valence-band top, and the hole gains up to 0.16 eV by exchange with itself."]}, "run_times": {"this_property": ["Our DFT code, r²SCAN DFPT permittivity and Born charges with their ground state (8 atoms, 200 k-points, 8×8×8 k-mesh for the density and further k-points of its own for the field's response): 3.0 min on 16 vCPUs (AMD EPYC).", "Our DFT code, RPA@r²SCAN dielectric matrix at one q-point with its ground state (8 atoms, 4 k-points, 810 empty bands, 150 eV screening cutoff): 19 s on 16 vCPUs (AMD EPYC).", "Our DFT code, DD-RSH-CAM single point (8 atoms, 75 k-points): 71 s on 16 vCPUs (AMD EPYC).", "Our DFT code, DD-RSH-CAM's screened stand-in single point with band energies (8 atoms, 75 k-points, bands at 1 k-point): 78 s on 16 vCPUs (AMD EPYC).", "Our DFT code, r²SCAN single point, 2 runs (8 atoms): 11 s (4×4×4 k-mesh) and 22 s (200 k-points) on 4 vCPUs (AMD EPYC).", "Our DFT code, r²SCAN single point with band energies, 3 runs (8 atoms): from 16 s (128 k-points, bands at 3 k-points) to 35 s (128 k-points, bands at 97 k-points) on 4 vCPUs (AMD EPYC), summing to 67 s.", "Our DFT code, HSE06 single point with band energies, 2 runs (8 atoms, 75 k-points): 71 s (bands at 3 k-points) and 2.5 min (bands at 1 k-point) on 16 vCPUs.", "Our DFT code, HSE06 single point (8 atoms, 75 k-points): 42 s on 16 vCPUs (AMD EPYC).", "Our DFT code, r²SCAN DFPT permittivity and Born charges with their ground state (8 atoms, 4×4×4 k-mesh): 3.6 min on 16 vCPUs (AMD EPYC).", "Our DFT code, r²SCAN DFPT Γ-point phonons with their ground state (8 atoms, 4×4×4 k-mesh): 11 min on 16 vCPUs (AMD EPYC).", "pydefect, finite-size charge corrections, 6 runs: 2 to 3 s each on 4 vCPUs, summing to 15 s.", "Its runs, timed or not, include those on the perfect crystal, and the semilocal search for the defect's structures."]}}